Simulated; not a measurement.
{"formula": "KTlUO4", "space_group": "I4mm", "property": "relaxed structure and formation energy", "method": {"name": "r²SCAN", "program": "dft", "known_error": "On compounds of Pa to Cm in our tests, with or without rVV10, it missed over 50 measured formation enthalpies by 0.07 to 0.08 eV per atom and 147 volumes by 2.2% on average. Its competing phases and elements may have used any of our builds. Put on one zero, their energies agreed within 0.13 meV per atom in nine of ten, but about one magnetic run in fifty ended in another state."}, "notes": ["A learned potential took the relaxation's first steps, and DFT finished it. No distortion of lower symmetry was looked for, except any that an order of spins or orbitals brings, so the crystal may be unstable against one.", "The values with spin–orbit coupling rest on a further run, with no atom moved. All the others leave it out. With Pa to Cm we haven't tested the coupling's effect on the formation energy against measurement, and it can differ much between functionals and between programs.", "The hull is built from a list of measured and predicted phases of these elements, in the same method. Most of those were relaxed by a learned potential and then loosely by DFT, which in a few left the potential's cell as it was.", "In our tests the cohesive energies of Th to Cm missed by up to 1 eV per atom.", "Without spin–orbit coupling, which lowers free atoms of Tl, Pb, Bi and Po, the cohesive energy is too high.", "A label such as O1 counts that element's sites, in the structure's order.", "The formation energy is relative to bcc K, hcp Tl, α-U and O₂ molecules.", "Our list of phases has no other structure of this formula, so none was compared.", "Uranium has no stable isotope, so this crystal is radioactive.", "Where empty 5f levels set the gap, that in r²SCAN can be far narrower than a hybrid functional's, and we haven't tested it against measurement.", "With spin–orbit coupling a gap in r²SCAN is usually too narrow, so it needn't be nearer the real one than the gap without."], "values": {"formation_energy_eV_per_atom": -2.555, "energy_above_hull_meV_per_atom": 16, "cohesive_energy_eV_per_atom": 5.38, "band_gap_eV": 2.07, "gap_is_direct": false, "least_direct_gap_eV": 2.15, "density_g_per_cm3": 7.08, "volume_Å3_per_atom": 18.28, "magnetic_order": "none", "formation_energy_with_spin_orbit_eV_per_atom": -2.56, "band_gap_with_spin_orbit_eV": 1.55, "least_direct_gap_with_spin_orbit_eV": 1.83, "dimensions_of_bonding": 3, "is_polar": true, "nearest_neighbours_Å": {"U–O": 1.92, "K–O": 2.75, "Tl–O": 2.8}, "neighbours": {"K": "9 O (1 at 2.75, 4 at 3.00 and 4 at 3.08 Å)", "Tl": "9 O (1 at 2.80, 4 at 3.00 and 4 at 3.08 Å)", "U": "6 O (1 at 1.92, 1 at 1.93 and 4 at 2.17 Å, the nearest two 180° apart) [UO₆ octahedron, uneven bonds]", "O1": "1 U at 1.92 Å, 1 Tl at 2.80 Å and 4 K at 3.08 Å", "O2": "1 U at 1.93 Å, 1 K at 2.75 Å and 4 Tl at 3.08 Å", "O3": "2 U at 2.17 Å (179° apart), 2 K at 3.00 Å and 2 Tl at 3.00 Å"}, "shortest_distances_of_other_pairs_Å": {"Tl–U": 3.69, "K–U": 3.72}, "lowest_mixture_of_other_formulas": [{"formula": "K2U2O7", "space_group": "P2_1", "share_of_atoms": 0.393, "formation_energy_eV_per_atom": -3.075, "structure_is_from": "the Materials Project"}, {"formula": "Tl4UO5", "space_group": "I4/m", "share_of_atoms": 0.357, "formation_energy_eV_per_atom": -1.818, "structure_is_by_analogy": true}, {"formula": "K2UO4", "space_group": "I4/mmm", "share_of_atoms": 0.25, "formation_energy_eV_per_atom": -2.853, "structure_is_from": "the Materials Project"}], "energy_above_that_mixture_meV_per_atom": 16}, "structure": {"cell": {"a": 4.349, "c": 13.534}, "sites": [["K", "2a", 0, 0, 0], ["Tl", "2a", 0, 0, 0.3055], ["U", "2a", 0, 0, 0.6543], ["O", "2a", 0, 0, 0.5126], ["O", "2a", 0, 0, 0.7971], ["O", "4b", 0, 0.5, 0.1524]], "relaxed_in": "r²SCAN", "before_relaxation": {"source": "a calculated one from the Alexandria database", "space_group": "I4mm", "cell": {"a": 4.368, "c": 13.804}, "sites": [["K", "2a", 0, 0, 0], ["Tl", "2a", 0, 0, 0.3078], ["U", "2a", 0, 0, 0.6554], ["O", "2a", 0, 0, 0.5146], ["O", "2a", 0, 0, 0.7974], ["O", "4b", 0, 0.5, 0.1535]]}}, "notes_on_the_results": {"notes": ["Through its 9 O, Tl shares faces with 4 Tl and 4 U, and corners with 4 Tl and 1 U. Through its 6 O, U shares faces with 4 Tl, and corners with 1 Tl and 4 U (U–O–U 179°). That count leaves out K.", "No moments survive from a start with parallel spins.", "The band gap is indirect, from Γ to a point near k = (0.3, 0.3, 0). The least direct gap lies at Γ. Here k is in the reciprocal axes of the conventional cell."]}, "run_times": {"relaxation_and_ground_state": ["The learned potential PET-OMat, first guess at the structure, which DFT may not use (7 atoms): 11 s on 4 vCPUs (AMD EPYC).", "r²SCAN single point, 3 runs (7 atoms): from 8 s (75 k-points) to 14 s (288 k-points) on 4 vCPUs (Intel Xeon), summing to 33 s.", "r²SCAN relaxation (7 atoms, 64 k-points, 7 steps): 45 s on 4 vCPUs (Intel Xeon).", "r²SCAN single point with band energies, 2 runs (7 atoms, 64 k-points): 10 s (bands at 21 k-points) and 15 s (bands at 54 k-points) on 4 vCPUs (Intel Xeon).", "r²SCAN+SOC single point with band energies (7 atoms, 75 k-points, bands at 10 k-points): 17 s on 4 vCPUs (Intel Xeon).", "r²SCAN+SOC single point with band energies (7 atoms, 75 k-points, with a search for the band edges over many further k-points): 12 s on 16 vCPUs (Intel Xeon).", "Together these used 12 vCPU-minutes."]}}